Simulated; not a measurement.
{"formula": "SrAg2GeS4", "space_group": "I222", "property": "Seebeck coefficient against doping and temperature", "of": {"carriers": "electrons"}, "method": {"name": "Boltzmann equation at a constant relaxation time, on HSE06's bands with spin–orbit coupling, as our own script fitted them to its levels and r²SCAN's", "program": "The DFT code and BoltzTraP2 26.3.1", "known_error": "In our tests on 16 doped crystals with gaps under 1 eV in r²SCAN, it missed 66 measured coefficients by 20 μV/K in the median, and nine in ten by under 70."}, "notes": ["BoltzTraP2 interpolated the bands from 152 k-points that symmetry leaves distinct, and misses further points near the edges by about 1 meV.", "Each mass is that of one parabolic band with as many electrons and the same conductivity or Seebeck coefficient.", "The values without an axis are for grains of all orientations side by side.", "While one sign of carrier conducts, the coefficient depends on how the relaxation time changes with energy, and not on its length. The second set of values has scattering in proportion to the density of states, which in doped crystals missed measurements by more, nearly always falling short, and sometimes had the wrong sign.", "Doping only moves the Fermi level in the static crystal's bands, which is crude at 10²¹ per cm³. Phonon drag and polarons are left out, and whether the crystal can be so doped or so heated isn't calculated.", "The remaining notes are on the crystal's structure and ground state.", "r²SCAN puts Cu's and Ag's filled d levels too high, so such a compound's gap is typically 0.6 to 1.1 eV too narrow, and can close."], "caution": "Some of these results are doubtful; see the notes after them.", "structure": {"cell": {"a": 6.799, "b": 6.93, "c": 7.682}, "sites": [["Ag", "4i", 0, 0, 0.3013], ["Sr", "2b", 0.5, 0, 0], ["Ge", "2d", 0, 0.5, 0], ["S", "8k", 0.189, 0.3126, 0.8355]], "relaxed_in": "r²SCAN", "starting_structure": "a calculated one, made by putting other elements into a structure from the Materials Project or the Crystallography Open Database and relaxing it with the learned potential PET-OMat"}, "values": {"net_doping_per_cm3": [1e+18, 1e+19, 1e+20, 1e+21], "seebeck_coefficient_microvolt_per_K": {"300 K": [-326, -146, -52, null], "600 K": [-424, -234, -102, null], "900 K": [-497, -304, -152, null]}, "seebeck_coefficient_with_scattering_by_density_of_states_microvolt_per_K": {"300 K": [-276, -106, 7, null], "600 K": [-361, -172, -21, null], "900 K": [-413, -219, -53, null]}, "seebeck_coefficient_by_axis_microvolt_per_K": {"a": {"300 K": [-327, -147, -50, null], "600 K": [-424, -234, -99, null], "900 K": [-495, -303, -149, null]}, "b": {"300 K": [-325, -146, -49, null], "600 K": [-421, -231, -98, null], "900 K": [-492, -299, -146, null]}, "c": {"300 K": [-326, -146, -59, null], "600 K": [-427, -238, -114, null], "900 K": [-507, -315, -166, null]}}, "conductivity_over_relaxation_time_1e18_per_ohm_m_s": {"300 K": [0.11, 1.0, 8.8, null], "600 K": [0.099, 0.97, 8.3, null], "900 K": [0.09, 0.88, 7.7, null]}, "conductivity_over_relaxation_time_by_axis_1e18_per_ohm_m_s": {"a": {"300 K": [0.15, 1.4, 12, null], "600 K": [0.14, 1.4, 12, null], "900 K": [0.12, 1.2, 11, null]}, "b": {"300 K": [0.1, 0.98, 8.1, null], "600 K": [0.094, 0.92, 7.6, null], "900 K": [0.083, 0.82, 6.9, null]}, "c": {"300 K": [0.069, 0.67, 5.9, null], "600 K": [0.065, 0.64, 5.8, null], "900 K": [0.061, 0.6, 5.5, null]}}, "undoped_seebeck_coefficient_microvolt_per_K": {"900 K": -189}, "undoped_seebeck_coefficient_with_scattering_by_density_of_states_microvolt_per_K": {"900 K": -429}, "undoped_seebeck_coefficient_by_axis_microvolt_per_K": {"a": {"900 K": -214}, "b": {"900 K": -80}, "c": {"900 K": -316}}, "undoped_conductivity_over_relaxation_time_1e18_per_ohm_m_s": {"900 K": 0.00052}, "undoped_conductivity_over_relaxation_time_by_axis_1e18_per_ohm_m_s": {"a": {"900 K": 0.00072}, "b": {"900 K": 0.00054}, "c": {"900 K": 0.00032}}, "undoped_carriers_of_each_sign_per_cm3": {"900 K": 3500000000000000.0}, "fermi_level_above_the_conduction_band_bottom_eV": {"300 K": [-0.03, 0.05, 0.25, null], "600 K": [-0.12, 0.01, 0.23, null], "900 K": [-0.24, -0.05, 0.19, null]}, "conductivity_mass_in_electron_masses": {"300 K": [0.27, 0.27, 0.32, null], "600 K": [0.28, 0.29, 0.34, null], "900 K": [0.31, 0.32, 0.37, null]}, "seebeck_mass_in_electron_masses": {"300 K": [0.27, 0.27, 0.37, null], "600 K": [0.29, 0.3, 0.4, null], "900 K": [0.34, 0.35, 0.45, null]}, "highest_power_factor_over_relaxation_time_1e10_W_per_m_K2_s": {"300 K": 2.8, "600 K": 13, "900 K": 29}, "doping_at_that_power_factor_per_cm3": {"300 K": 2e+20, "600 K": 6e+20, "900 K": 7e+20}, "seebeck_coefficient_at_that_power_factor_microvolt_per_K": {"300 K": -43, "600 K": -61, "900 K": -89}, "with_a_coefficient_of_at_least_100_microvolt_per_K": {"highest_power_factor_over_relaxation_time_1e10_W_per_m_K2_s": {"300 K": 2.2, "600 K": 8.9, "900 K": 25}, "doping_at_that_power_factor_per_cm3": {"300 K": 1e+19, "600 K": 1e+20, "900 K": 4e+20}, "seebeck_coefficient_at_that_power_factor_microvolt_per_K": {"300 K": -129, "600 K": -100, "900 K": -100}}, "gap_of_these_bands_eV": 1.41}, "ground_state": {"method": "r²SCAN", "program": "dft", "energy_above_hull_meV_per_atom": 0, "magnetic_order": "none"}, "notes_on_the_results": {"notes": ["The bands are r²SCAN's, corrected by a fit to HSE06's own levels at 46 k-points. Near the edges the fit misses a point that is left out of it by about 1 meV, on average.", "The bands have a gap of 1.41 eV, against a gap of 0.84 eV in r²SCAN with spin–orbit coupling.", "Within 0.3 eV of their bottom, the conduction bands have minima at Γ (one valley) and at the zone-boundary point k = (0, 0, 1) (one valley, 0.24 eV higher). Here k is in the reciprocal axes of the conventional cell. Valleys with a barrier of under 15 meV between them count as one.", "The undoped values hang on the gap, and the coefficient above all on the assumption that electrons and holes have the same relaxation time. At 900 K they hold only for a perfect crystal, since a real one's defects can outnumber so few carriers. At 300 and 600 K the gap is too wide for the sums to give them.", "A null Seebeck coefficient at one doping is where the Fermi level would lie over 0.5 eV beyond the gap, which wasn't calculated.", "The highest power factor is sought among the dopings of 10¹⁷ to 10²¹ per cm³ that give the coefficient the carriers' own sign, and leave the Fermi level within 0.5 eV of the gap. At 600 and 900 K it is still rising at one of those limits. At 300, 600 and 900 K its coefficient is under 100 μV/K in size, so the carriers' own conduction of heat would leave a poor thermoelectric."]}, "run_times": {"this_property": ["r²SCAN+SOC single point with band energies, 4 runs (8 atoms, 108 k-points): from 13 s (bands at 8 k-points) to 23 s (bands at 62 k-points) on 16 vCPUs (AMD EPYC), summing to 77 s.", "Gaussian-process model of a hybrid's correction to the bands, 3 runs: 1 to 2 s each on 4 vCPUs (AMD EPYC), summing to 5 s.", "HSE06+SOC single point with band energies, 2 runs (8 atoms, 3×3×3 k-mesh, light settings): 78 s (bands at 17 k-points) and 94 s (bands at 21 k-points) on 16 vCPUs (AMD EPYC).", "BoltzTraP2, band interpolation and Boltzmann transport (8 atoms, 6 bands, 152 irreducible k-points): 5 s on 4 vCPUs (AMD EPYC).", "BoltzTraP2, band interpolation and search for valleys (8 atoms, 6 bands, 152 irreducible k-points): 3 s on 4 vCPUs (AMD EPYC).", "Together these used 67 vCPU-minutes."]}}